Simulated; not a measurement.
{"formula": "(NH4)6Sb4(SO4)3F12", "space_group": "P3", "property": "permittivity and refractive index", "units": {}, "notes": ["", "A method without structure_from relaxed the crystal itself. Its time sums all of its runs on this crystal, with any search of magnetic orders. A method with structure_from starts from that ground state, whose runs its time leaves out, and so does one with relaxed_again_from, which then relaxes the crystal by its own method. Runs on elements and free atoms, which many crystals share, are mostly left out too. Machines differ, so like runs' times can differ severalfold. K-points are counted before symmetry."], "caution": "Some of these results are doubtful; see the notes after them.", "calculated": {"the local density approximation": [{"method": "LDA", "program": "dft", "structure_from": "LDA", "calculation": "the dielectric response", "qualified_as": {"refractive index": "of the electrons alone, at long wavelengths", "birefringence": "of the electrons alone, at long wavelengths; in size"}, "values": {"static permittivity": 9.01, "electronic permittivity": 2.79, "refractive index": 1.67, "birefringence": 0.0217}, "details": {"static permittivity": "a mean over directions, with 8.73 along a and 9.58 along c of the calculated P3 cell", "electronic permittivity": "a mean over directions, with 2.77 along a and 2.84 along c of the calculated P3 cell", "refractive index": "a mean over directions, with 1.66 along a and 1.68 along c of the calculated P3 cell"}, "vCPU_hours": 24, "longest_run": "LDA DFPT Γ-point phonons, permittivity and Born charges with their ground state (183 atoms, 6 k-points, further k-points of its own for the field's response): 89 min on 16 vCPUs (Intel Xeon)"}], "GGAs": [{"method": "BLYP", "program": "dft", "structure_from": "BLYP", "calculation": "the dielectric response", "qualified_as": {"refractive index": "of the electrons alone, at long wavelengths", "birefringence": "of the electrons alone, at long wavelengths; in size"}, "caution": "Some of these results are doubtful; see the notes after them.", "values": {"static permittivity": 9.87, "electronic permittivity": 2.44, "refractive index": 1.56, "birefringence": 0.0151}, "details": {"static permittivity": "a mean over directions, with 10.1 along a and 9.35 along c of the calculated P3 cell", "electronic permittivity": "a mean over directions, with 2.42 along a and 2.47 along c of the calculated P3 cell", "refractive index": "a mean over directions, with 1.56 along a and 1.57 along c of the calculated P3 cell"}, "vCPU_hours": 537, "longest_run": "BLYP DFPT Γ-point phonons, permittivity and Born charges with their ground state (183 atoms, 9 k-points): 17 h on 32 vCPUs (Intel Xeon)"}, {"method": "PBE", "program": "dft", "structure_from": "PBE", "calculation": "the dielectric response", "qualified_as": {"refractive index": "of the electrons alone, at long wavelengths", "birefringence": "of the electrons alone, at long wavelengths; in size"}, "caution": "Some of these results are doubtful; see the notes after them.", "values": {"static permittivity": 10.2, "electronic permittivity": 2.51, "refractive index": 1.59, "birefringence": 0.0162}, "details": {"static permittivity": "a mean over directions, with 10.5 along a and 9.6 along c of the calculated P3 cell", "electronic permittivity": "a mean over directions, with 2.5 along a and 2.55 along c of the calculated P3 cell", "refractive index": "a mean over directions, with 1.58 along a and 1.6 along c of the calculated P3 cell"}, "vCPU_hours": 292, "longest_run": "PBE DFPT Γ-point phonons, permittivity and Born charges with their ground state (183 atoms, 9 k-points): 18 h on 16 vCPUs (AMD EPYC)"}, {"method": "PBEsol", "program": "dft", "structure_from": "PBEsol", "calculation": "the dielectric response", "qualified_as": {"refractive index": "of the electrons alone, at long wavelengths", "birefringence": "of the electrons alone, at long wavelengths; in size"}, "values": {"static permittivity": 9.91, "electronic permittivity": 2.64, "refractive index": 1.63, "birefringence": 0.0206}, "details": {"static permittivity": "a mean over directions, with 10.1 along a and 9.62 along c of the calculated P3 cell", "electronic permittivity": "a mean over directions, with 2.62 along a and 2.69 along c of the calculated P3 cell", "refractive index": "a mean over directions, with 1.62 along a and 1.64 along c of the calculated P3 cell"}, "vCPU_hours": 40, "longest_run": "PBEsol DFPT Γ-point phonons, permittivity and Born charges with their ground state (183 atoms, 9 k-points, further k-points of its own for the field's response): 76 min on 32 vCPUs (Intel Xeon)"}, {"method": "revPBE", "program": "dft", "structure_from": "revPBE", "calculation": "the dielectric response", "qualified_as": {"refractive index": "of the electrons alone, at long wavelengths", "birefringence": "of the electrons alone, at long wavelengths; in size"}, "caution": "Some of these results are doubtful; see the notes after them.", "values": {"electronic permittivity": 2.15, "refractive index": 1.47, "birefringence": 0.0177}, "details": {"electronic permittivity": "a mean over directions, with 2.13 along a and 2.18 along c of the calculated P3 cell", "refractive index": "a mean over directions, with 1.46 along a and 1.48 along c of the calculated P3 cell"}, "vCPU_hours": 34, "longest_run": "revPBE DFPT Γ-point phonons, permittivity and Born charges with their ground state (183 atoms, 6 k-points, further k-points of its own for the field's response): 2.1 h on 16 vCPUs (Intel Xeon)", "notes_on_the_results": {"notes": ["The static permittivity is too unsure to count as a result. A polar vibration, at 17i cm⁻¹, is too near zero to tell whether the crystal would distort, since for such a vibration a real frequency under 24 cm⁻¹ can't be told from an imaginary one.", "Its layers, chains or molecules are all but unbound in this functional, so its volume probably depends on where the relaxation stopped."]}}, {"method": "RPBE", "program": "dft", "structure_from": "RPBE", "calculation": "the dielectric response", "qualified_as": {"refractive index": "of the electrons alone, at long wavelengths", "birefringence": "of the electrons alone, at long wavelengths; in size"}, "caution": "Some of these results are doubtful; see the notes after them.", "values": {"electronic permittivity": 2.32, "refractive index": 1.52, "birefringence": 0.0131}, "details": {"electronic permittivity": "a mean over directions, with 2.31 along a and 2.35 along c of the calculated P3 cell", "refractive index": "a mean over directions, with 1.52 along a and 1.53 along c of the calculated P3 cell"}, "vCPU_hours": 57, "longest_run": "RPBE DFPT Γ-point phonons, permittivity and Born charges with their ground state (183 atoms, 9 k-points, further k-points of its own for the field's response): 3.6 h on 16 vCPUs (Intel Xeon)", "notes_on_the_results": {"notes": ["The static permittivity is too unsure to count as a result. A polar vibration, at 10i cm⁻¹, is too near zero to tell whether the crystal would distort, since for such a vibration a real frequency under 30 cm⁻¹ can't be told from an imaginary one.", "Its layers, chains or molecules are all but unbound in this functional, so its volume probably depends on where the relaxation stopped."]}}], "GGAs with dispersion forces": [{"method": "PBE+D3", "program": "dft", "structure_from": "PBE+D3", "calculation": "the dielectric response", "qualified_as": {"refractive index": "of the electrons alone, at long wavelengths", "birefringence": "of the electrons alone, at long wavelengths; in size"}, "values": {"static permittivity": 9.75, "electronic permittivity": 2.63, "refractive index": 1.62, "birefringence": 0.0199}, "details": {"static permittivity": "a mean over directions, with 9.74 along a and 9.78 along c of the calculated P3 cell", "electronic permittivity": "a mean over directions, with 2.61 along a and 2.67 along c of the calculated P3 cell", "refractive index": "a mean over directions, with 1.62 along a and 1.64 along c of the calculated P3 cell"}, "vCPU_hours": 213, "longest_run": "PBE+D3 DFPT Γ-point phonons, permittivity and Born charges with their ground state (183 atoms, 9 k-points, 16-point k-mesh for the field's response in a reduced basis): 6.7 h on 32 vCPUs (AMD EPYC)"}, {"method": "revPBE+D3", "program": "The DFT code and perhaps 0.2.0", "structure_from": "revPBE+D3", "calculation": "the dielectric response", "qualified_as": {"refractive index": "of the electrons alone, at long wavelengths", "birefringence": "of the electrons alone, at long wavelengths; in size"}, "values": {"electronic permittivity": 2.6, "refractive index": 1.61, "birefringence": 0.0186}, "details": {"electronic permittivity": "a mean over directions, with 2.58 along a and 2.64 along c of the calculated P3 cell", "refractive index": "a mean over directions, with 1.61 along a and 1.63 along c of the calculated P3 cell"}, "vCPU_hours": 321, "longest_run": "revPBE+D3 DFPT Γ-point phonons, permittivity and Born charges with their ground state, unfinished (183 atoms, 9 k-points): 20 h on 16 vCPUs (AMD EPYC)"}], "meta-GGAs": [{"method": "r²SCAN", "program": "dft", "structure_from": "r²SCAN+rVV10", "calculation": "the dielectric response", "qualified_as": {"refractive index": "of the electrons alone, at long wavelengths", "birefringence": "of the electrons alone, at long wavelengths; in size"}, "values": {"electronic permittivity": 2.57, "refractive index": 1.6, "birefringence": 0.00757}, "details": {"electronic permittivity": "a mean over directions, with 2.56 along a and 2.59 along c of the calculated P3 cell", "refractive index": "a mean over directions, with 1.6 along a and 1.61 along c of the calculated P3 cell"}, "vCPU_hours": 59, "longest_run": "r²SCAN+rVV10 finite-difference Γ-point phonons with their ground state (183 atoms, 9 k-points): 3.6 h on 16 vCPUs (AMD EPYC)", "time_is_shared_with": ["r²SCAN+rVV10"]}, {"method": "r²SCAN", "program": "dft", "structure_from": "r²SCAN", "calculation": "the dielectric response", "qualified_as": {"refractive index": "of the electrons alone, at long wavelengths", "birefringence": "of the electrons alone, at long wavelengths; in size"}, "values": {"static permittivity": 9.2, "electronic permittivity": 2.52, "refractive index": 1.59, "birefringence": 0.00998}, "details": {"static permittivity": "a mean over directions, with 9.56 along a and 8.48 along c of the calculated P3 cell", "electronic permittivity": "a mean over directions, with 2.51 along a and 2.54 along c of the calculated P3 cell", "refractive index": "a mean over directions, with 1.58 along a and 1.59 along c of the calculated P3 cell"}, "vCPU_hours": 18, "longest_run": "r²SCAN DFPT Γ-point phonons, permittivity and Born charges with their ground state (183 atoms, 9 k-points, further k-points of its own for the field's response): 68 min on 16 vCPUs (AMD EPYC)"}, {"method": "r²SCAN", "program": "dft", "structure_from": "r²SCAN+D4", "calculation": "the dielectric response", "qualified_as": {"refractive index": "of the electrons alone, at long wavelengths", "birefringence": "of the electrons alone, at long wavelengths; in size"}, "caution": "Some of these results are doubtful; see the notes after them.", "values": {"electronic permittivity": 2.55, "refractive index": 1.6, "birefringence": 0.00916}, "details": {"electronic permittivity": "a mean over directions, with 2.54 along a and 2.57 along c of the calculated P3 cell", "refractive index": "a mean over directions, with 1.59 along a and 1.6 along c of the calculated P3 cell"}, "vCPU_hours": 66, "longest_run": "r²SCAN+D4 finite-difference Γ-point phonons with their ground state (183 atoms, 9 k-points): 4.1 h on 16 vCPUs (AMD EPYC)", "notes_on_the_results": {"notes": ["The static permittivity is too unsure to count as a result. A polar vibration, at 26 cm⁻¹, is too near zero to tell whether the crystal would distort, since for such a vibration a real frequency under 45 cm⁻¹ can't be told from an imaginary one."]}}, {"method": "r²SCAN+D3", "program": "dft", "structure_from": "r²SCAN+D3", "calculation": "the dielectric response", "qualified_as": {"refractive index": "of the electrons alone, at long wavelengths", "birefringence": "of the electrons alone, at long wavelengths; in size"}, "values": {"static permittivity": 8.06, "electronic permittivity": 2.55, "refractive index": 1.6, "birefringence": 0.00754}, "details": {"static permittivity": "a mean over directions, with 8.2 along a and 7.79 along c of the calculated P3 cell", "electronic permittivity": "a mean over directions, with 2.54 along a and 2.57 along c of the calculated P3 cell"}, "vCPU_hours": 43, "longest_run": "r²SCAN+D3 DFPT Γ-point phonons, permittivity and Born charges with their ground state (183 atoms, 9 k-points, further k-points of its own for the field's response): 2.7 h on 16 vCPUs (Intel Xeon)"}, {"method": "r²SCAN+rVV10", "program": "dft", "structure_from": "r²SCAN+rVV10", "calculation": "the dielectric response", "values": {"static permittivity": 7.98}, "details": {"static permittivity": "a mean over directions, with 8.09 along a and 7.74 along c of the calculated P3 cell"}, "vCPU_hours": 59, "longest_run": "r²SCAN+rVV10 finite-difference Γ-point phonons with their ground state (183 atoms, 9 k-points): 3.6 h on 16 vCPUs (AMD EPYC)", "time_is_shared_with": ["r²SCAN"]}], "hybrid functionals": [{"method": "B3LYP", "program": "dft", "structure_from": "B3LYP", "calculation": "the dielectric response", "qualified_as": {"refractive index": "of the electrons alone, at long wavelengths", "birefringence": "of the electrons alone, at long wavelengths; in size"}, "caution": "Some of these results are doubtful; see the notes after them.", "values": {"electronic permittivity": 2.32, "refractive index": 1.52, "birefringence": 0.01}, "details": {"electronic permittivity": "a mean over directions, with 2.31 along a and 2.34 along c of the calculated P3 cell", "refractive index": "a mean over directions, with 1.52 along a and 1.53 along c of the calculated P3 cell"}, "vCPU_hours": 674, "longest_run": "B3LYP DFPT Γ-point phonons with their ground state, unfinished (183 atoms, 3 k-points): 20 h on 32 vCPUs (AMD EPYC)"}, {"method": "HSE06", "program": "dft", "structure_from": "HSE06", "calculation": "the dielectric response", "qualified_as": {"refractive index": "of the electrons alone, at long wavelengths", "birefringence": "of the electrons alone, at long wavelengths; in size"}, "notes": ["The force constants come from a coarser k-mesh than usual, and are corrected by the change that r²SCAN shows between the two."], "values": {"static permittivity": 9.87, "electronic permittivity": 2.35, "refractive index": 1.53, "birefringence": 0.00812}, "details": {"static permittivity": "a mean over directions, with 10.4 along a and 8.72 along c of the calculated P3 cell", "electronic permittivity": "a mean over directions, with 2.35 along a and 2.37 along c of the calculated P3 cell", "refractive index": "a mean over directions, with 1.53 along a and 1.54 along c of the calculated P3 cell"}, "vCPU_hours": 536, "longest_run": "HSE06 DFPT Γ-point phonons with their ground state (183 atoms, 3 k-points): 11 h on 32 vCPUs (Intel Xeon)"}, {"method": "HSE06", "program": "dft", "structure_from": "HSE06+D3", "calculation": "the dielectric response", "qualified_as": {"refractive index": "of the electrons alone, at long wavelengths", "birefringence": "of the electrons alone, at long wavelengths; in size"}, "notes": ["Those differ slightly, which adds to the error of any difference between the runs, and can by itself fail a check."], "caution": "Some of these results are doubtful; see the notes after them.", "values": {"electronic permittivity": 2.44, "refractive index": 1.56, "birefringence": 0.00888}, "details": {"electronic permittivity": "a mean over directions, with 2.43 along a and 2.46 along c of the calculated P3 cell", "refractive index": "a mean over directions, with 1.56 along a and 1.57 along c of the calculated P3 cell"}, "vCPU_hours": 1304, "longest_run": "r²SCAN DFPT Γ-point phonons with their ground state, unfinished (183 atoms, 9 k-points): 20 h on 32 vCPUs (Intel Xeon)", "notes_on_the_results": {"notes": ["The field's k-mesh was a little too coarse. So the response is corrected by two thirds of the change that r²SCAN shows from that mesh to a converged one, since HSE06's electronic permittivity changed by about that share in our tests."]}}, {"method": "HSEsol", "program": "dft", "structure_from": "HSEsol", "calculation": "the dielectric response", "qualified_as": {"refractive index": "of the electrons alone, at long wavelengths", "birefringence": "of the electrons alone, at long wavelengths; in size"}, "notes": ["Those differ slightly, which adds to the error of any difference between the runs, and can by itself fail a check."], "caution": "Some of these results are doubtful; see the notes after them.", "values": {"electronic permittivity": 2.45, "refractive index": 1.56, "birefringence": 0.0119}, "details": {"electronic permittivity": "a mean over directions, with 2.43 along a and 2.47 along c of the calculated P3 cell", "refractive index": "a mean over directions, with 1.56 along a and 1.57 along c of the calculated P3 cell"}, "vCPU_hours": 407, "longest_run": "r²SCAN DFPT Γ-point phonons with their ground state, unfinished (183 atoms, 3 k-points): 20 h on 16 vCPUs (Intel Xeon)", "notes_on_the_results": {"notes": ["The field's k-mesh was a little too coarse. So the response is corrected by two thirds of the change that r²SCAN shows from that mesh to a converged one, since HSE06's electronic permittivity changed by about that share in our tests."]}}, {"method": "PBE0", "program": "dft", "structure_from": "PBE0", "calculation": "the dielectric response", "qualified_as": {"refractive index": "of the electrons alone, at long wavelengths", "birefringence": "of the electrons alone, at long wavelengths; in size"}, "caution": "Some of these results are doubtful; see the notes after them.", "values": {"electronic permittivity": 2.35, "refractive index": 1.53, "birefringence": 0.0085}, "details": {"electronic permittivity": "a mean over directions, with 2.34 along a and 2.37 along c of the calculated P3 cell", "refractive index": "a mean over directions, with 1.53 along a and 1.54 along c of the calculated P3 cell"}, "vCPU_hours": 696, "longest_run": "PBE0 DFPT Γ-point phonons with their ground state, unfinished (183 atoms, 3 k-points): 20 h on 32 vCPUs (Intel Xeon)"}]}, "without_a_value": [{"methods": ["the dielectric response, on r²SCANh", "the dielectric response, on r²SCAN0"], "why": "It ran, and gave no value of this that we count. Its report says: Permittivity: no result. This cell's response would need more memory than we allow."}], "notes_on_the_results": {"notes": ["The starting structure is one from the Crystallography Open Database (Waskowska and Lis, Acta Crystallographica C (39,1983-), 1988), to which we added H by geometry, and in which we moved one misplaced Sb site, with 183 atoms in the primitive cell."], "notes_on_several_methods": [{"methods": ["BLYP", "PBE", "revPBE", "RPBE", "B3LYP", "HSE06, on the structure from HSE06", "PBE0"], "note": "Its relaxation moved far from the starting structure, so its bonding may differ from the real crystal's."}]}}